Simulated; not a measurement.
{"material": "amorphous Si₇₈H₁₂O₁₀ at 2.380 g/cm³", "nominal_atomic_percent": {"H": 12.0, "O": 10.0, "Si": 78.0}, "how_its_cells_were_made": "Learned potentials (NEPs) cooled 6 melts of about 110 atoms (starting temperature 2400 to 2700 K) at 5.4 to 340 K/ps, at the stated density. Of several coolings of each, the amorphous one of lowest energy was annealed by the learned potential PET-MAD. The amorphous ones were 5 from NEP89 and 1 from the NEP fitted to PBEsol. VASP, in r²SCAN+rVV10 without spin, then relaxed each glass's atoms at 0 K. Springs hindered gas molecules from forming while it was hot, and O from bonding to C or H. The density is an input. So fast a quench leaves far more dangling bonds than a real film has, and the composition may really crystallise or unmix.", "cell": "Number 1 of 6. One cell's values scatter about the glass's.", "atoms_in_the_cell": {"H": 14, "O": 11, "Si": 87}, "structure": {"method": "A learned potential's quench, last relaxed in r²SCAN+rVV10 by our DFT code.", "cubic_cell_side_angstrom": 12.248, "positions_angstrom": {"H": [[7.53, 7.1, 11.84], [11.06, 0.73, 1.79], [3.08, 8.08, 6.67], [3.52, 6.97, 8.26], [1.22, 7.34, 7.47], [1.18, 1.32, 5.59], [4.31, 9.75, 11.12], [1.92, 6.02, 2.21], [2.33, 5.33, 6.73], [11.28, 9.69, 5.6], [9.03, 2.21, 8.62], [6.1, 3.56, 2.59], [4.87, 8.84, 8.99], [2.69, 6.34, 4.32]], "O": [[6.87, 11.07, 4.82], [7.61, 0.37, 6.83], [11.57, 0.21, 4.66], [0.28, 11.27, 2.57], [9.41, 11.92, 8.52], [11.23, 1.35, 9.46], [9.7, 11.28, 6.07], [10.7, 1.29, 6.91], [7.88, 9.92, 7.54], [1.81, 11.58, 4.61], [12.2, 11.41, 7.12]], "Si": [[4.32, 0.87, 6.49], [8.84, 4.47, 11.13], [2.23, 1.09, 9.53], [2.92, 4.7, 10.26], [7.37, 4.11, 0.66], [2.06, 8.47, 0.2], [1.39, 2.77, 5.77], [5.04, 6.43, 2.28], [1.77, 10.72, 11.83], [8.94, 0.58, 11.97], [8.45, 5.78, 4.05], [1.83, 6.68, 10.91], [7.02, 10.32, 0.41], [3.96, 8.36, 1.58], [11.21, 8.62, 8.73], [0.68, 10.15, 7.94], [6.2, 11.76, 9.62], [2.88, 3.14, 3.96], [11.1, 12.13, 6.17], [5.55, 10.09, 5.03], [10.76, 9.22, 4.3], [6.46, 12.19, 1.76], [0.15, 0.9, 10.54], [7.08, 1.75, 0.47], [6.33, 0.92, 7.73], [0.32, 9.62, 2.94], [9.41, 10.46, 2.9], [7.85, 4.71, 9.05], [0.08, 2.79, 11.86], [2.83, 2.32, 7.6], [11.72, 11.13, 11.59], [12.23, 8.27, 1.2], [7.77, 11.86, 3.68], [10.06, 8.15, 0.21], [5.3, 6.02, 5.7], [3.54, 1.73, 11.4], [5.38, 5.26, 0.29], [2.65, 0.4, 0.85], [12.23, 6.04, 4.77], [8.49, 1.81, 4.03], [6.42, 2.88, 3.88], [11.81, 3.13, 2.6], [11.91, 4.94, 8.44], [2.13, 9.95, 4.31], [10.19, 7.08, 4.96], [9.69, 2.48, 2.12], [4.52, 10.29, 8.92], [1.0, 6.01, 6.84], [6.31, 2.92, 8.99], [9.71, 4.85, 7.65], [0.68, 0.12, 3.73], [3.5, 3.86, 0.13], [10.5, 6.03, 11.63], [11.97, 6.73, 9.91], [2.35, 10.96, 9.55], [9.1, 4.71, 2.15], [1.33, 4.74, 12.23], [9.82, 7.27, 7.24], [4.14, 10.83, 6.71], [11.68, 3.78, 4.84], [7.72, 8.26, 7.31], [7.05, 4.44, 5.49], [5.77, 1.5, 10.83], [6.17, 7.06, 11.19], [4.13, 9.99, 3.21], [10.14, 9.66, 10.6], [11.39, 5.08, 1.4], [7.07, 7.41, 3.13], [5.25, 9.02, 12.03], [8.16, 11.02, 10.73], [6.63, 6.76, 8.92], [0.55, 6.49, 2.58], [6.42, 8.0, 5.32], [10.06, 1.18, 8.42], [8.32, 8.83, 1.68], [4.26, 3.92, 8.5], [2.34, 9.35, 6.48], [10.42, 11.78, 1.2], [4.65, 6.09, 7.88], [8.56, 11.36, 7.22], [4.55, 1.54, 4.25], [9.38, 3.59, 5.62], [0.91, 3.57, 9.81], [4.28, 12.19, 2.49], [10.01, 2.62, 11.93], [1.51, 1.89, 2.42], [3.8, 5.39, 4.0]]}}, "density": {"method": "It's an input.", "g_per_cm3": 2.38}, "pressure": {"method": "The static pressure at that density, in r²SCAN+rVV10 by our DFT code.", "known_error": "It was within 1.5 GPa of VASP's in 19 films. It depends on the quench, and isn't a prediction of a deposited film's stress.", "gpa": 3.0}, "thermal_conductivity": {"method": "Calculated by the harmonic theory of Allen and Feldman, in r²SCAN+rVV10 without spin, by our plane-wave PAW DFT code. That relaxed the cell's atoms again at its volume, to 0.003 eV/Å, and found its force constants by perturbation theory, at 500 eV and the k-point (¼, ¼, ¼). They were interpolated to 4×4×4 wavevectors. The long-ranged forces of the Born charges are left out in this cell, where the filled and empty levels at that k-point, which may be a defect's, lie within 0.5 eV, and the levels there are smeared by 0.05 eV. A mode's diffusivity sums its couplings to the others by the heat flux, and we gave that sum's delta function a Gaussian's standard deviation of 1.1 meV, which is four spacings of the lower half of the modes. The modes have Bose–Einstein statistics, and the structure is frozen at every temperature. Anharmonicity, the long free paths of sound waves, any electrons' heat and a film's interfaces are left out.", "known_error": "It failed its check, and can read far too low. For 17 films of silicon nitride, silicon and carbon at room temperature, it gave a median 0.7 of the measured value, and 0.4 to 1.0 for eight in ten. It told them apart no better than one constant does. Hydrogenated silicon came out at a third of the measured value, and a bulk diamond-like carbon at under a tenth. Three carbon films read 0.8 to 1.5 at room temperature, and 0.4 to 0.9 at 100 K.", "cautions": ["Some of these results are doubtful; see the notes after them."], "at_300_k_w_per_m_k": 0.633, "along_x_y_and_z_at_300_k_w_per_m_k": [0.632, 0.624, 0.643], "by_temperature_w_per_m_k": {"100 K": 0.381, "150 K": 0.497, "200 K": 0.566, "250 K": 0.607, "300 K": 0.633, "400 K": 0.662, "500 K": 0.677, "600 K": 0.686}, "notes_on_the_results": {"cautions": ["In this cell, halving or doubling the Gaussian changes the value at 100 K by 13%."]}}, "run_times": ["r²SCAN+rVV10 relaxation, perturbation theory and Allen–Feldman sums in our DFT code (112 atoms): 1,758 s on 16 vCPUs (AMD EPYC)."]}